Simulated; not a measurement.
{"formula": "Cu2OSe", "space_group": "Cmcm", "property": "optical response and colour of a metal", "method": {"name": "r²SCAN", "program": "dft", "known_error": "In our tests on 21 metals, its reflectance near 633 nm missed the measured one by 4 percentage points in the median, but by 19 to 28 in copper, TiN and AuAl₂, and in an earlier test by 38 in VN."}, "notes": ["The spectrum is that of independent particles, without local fields or spin–orbit coupling. The free electrons' damping isn't calculated, but taken as 0.1 eV. The transitions between bands are smeared by 0.1 eV, and their lifetimes, which would smooth peaks and dips, are left out.", "A reflectance is a flat surface's at normal incidence, and the colour is that of its mirror reflection in daylight. They and ε are means over polarisations. The film is free-standing and has that mean ε, and the sunlight is AM1.5G. The sphere is far smaller than the wavelength, and a value for a range is a mean over photon energy.", "r²SCAN puts the filled d bands of Cu too high, so any transitions from them begin too low, in a true metal by some tenths of an eV.", "The lowest plasmon is taken as the first energy at which ε₁ rises through zero with an ε₂ under 2, or under 5 if that zero is sharp. The strongest peak of energy loss can lie far higher.", "The remaining notes are on the crystal's structure and ground state.", "r²SCAN binds monovalent Cu in oxides too weakly against divalent Cu and the metal, by about 0.1 eV for each Cu atom in our test against measurement. So it makes Cu₂O unstable against CuO and Cu, though the real one is stable."], "structure": {"cell": {"a": 3.188, "b": 11.495, "c": 6.052}, "sites": [["Cu", "4a", 0, 0, 0], ["Cu", "4c", 0, 0.2982, 0.25], ["O", "4c", 0, 0.9032, 0.25], ["Se", "4c", 0, 0.6452, 0.25]], "relaxed_in": "r²SCAN", "starting_structure": "a calculated one from the Open Quantum Materials Database"}, "values": {"unscreened_plasma_energy_of_free_electrons_eV": 3.52, "least_unscreened_plasma_energy_over_polarisations_eV": 2.45, "polarisation_of_plasmon_and_onset": "along a", "lowest_plasmon_eV": 3.49, "interband_onset_eV": null, "width_of_clear_window_above_plasmon_eV": 0.0, "reflectance_percent": {"450 nm": 44, "550 nm": 53, "633 nm": 51, "650 nm": 51}, "permittivity_at_633_nm": {"ε1": -4.5, "ε2": 10}, "interband_ε2": {"0.5 eV": 51, "0.75 eV": 28, "1 eV": 32, "1.25 eV": 29, "1.5 eV": 16, "2 eV": 10, "3 eV": 3.7, "5 eV": 6.7}, "plasmonic_quality_−ε1/ε2_at_633_nm": 0.43, "colour_CIELAB": {"L*": 77, "a*": -4, "b*": 8, "C*": 8}, "sunlight_absorbed_by_an_opaque_piece_percent": 45, "daylight_through_a_10_nm_film_percent": 44, "width_of_hyperbolic_range_eV": 0.23, "absorption_of_a_small_sphere_in_water_um2_per_um3": {"400 to 700 nm": 32, "700 to 1350 nm": 7.7}, "mean_interband_ε2_from_800_to_2500_nm": 30}, "ground_state": {"method": "r²SCAN", "program": "dft", "energy_above_hull_meV_per_atom": 88, "magnetic_order": "none"}, "notes_on_the_results": {"notes": ["The free electrons' plasma energy is 3.52 eV (4.3 along a, 3.6 along b and 2.4 along c). The plasmon is given for light polarised along a, where the crystal conducts best. That polarisation's ε₁ first rises through zero at 0.84 eV, but with an ε₂ of 36 that is too damped to count as a plasmon. The lowest zero that is sharp, or has little loss, is the plasmon at 3.49 eV. By axis, the lowest plasmons are: 3.49 eV (a zero at 0.84 eV is too damped) along a, none under 8 eV (a zero at 3.36 eV is too damped) along b and none under 8 eV (a zero at 1.03 eV is too damped) along c.", "Up to 8 eV, the mean ε₂ of the transitions between bands has local peaks of 35 at 1.1 eV and 6.7 at 5.0 eV. For light polarised along a, the ε₂ of the transitions between bands is already over 1 at 0.3 eV, the lowest energy that is looked at, so no onset is given. It is over 1 at the plasmon, so no clear window, in which it would stay under 1, opens there.", "At 633 nm, by axis, ε is −14 + 12i along a, −2.0 + 14i along b and 2.3 + 5.9i along c. Depending on the polarisation, it reflects 73% along a, 51% along b and 28% along c, a contrast of 46 points by the unrounded values.", "Between 0.5 and 5 eV, a small sphere of it in water absorbs with its most prominent peak at 3.20 eV, where its cross-section for each volume is 79 μm² per μm³ and ε is −3.0 + 2.2i for the polarisation that absorbs most. The sphere's plasmon needs ε₁ near −3.5 and a small ε₂.", "From 3.14 eV to 3.37 eV the crystal is hyperbolic: ε₁ is negative for one polarisation and positive for another, and in both larger in size than ε₂. The loss matters least at 3.24 eV, where ε is −2.7 + 1.9i along a, −0.96 + 3.0i along b and 2.7 + 1.4i along c. Its lower end is set by the positive ε₁, and just beyond it ε is 2.0 + 2.0i along c. Its upper end is set by the negative ε₁, and just beyond it ε is −1.2 + 1.3i along a.", "The remaining notes are on the crystal's structure and ground state.", "The crystal's relaxation began in space group Pnma with 16 atoms in the primitive cell, and ended within 0.03 Å of the higher symmetry of space group Cmcm."]}, "run_times": {"this_property": ["r²SCAN single point with independent-particle optics (8 atoms, 600 k-points, 300-point k-mesh for the optics, 97 bands, k·p interpolation between the k-points): 64 s on 4 vCPUs (AMD EPYC)."]}}